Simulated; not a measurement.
{"formula": "La12Cu5Bi", "space_group": "Immm", "property": "Bader charges", "method": {"name": "r²SCAN, with Bader's analysis of the density", "program": "our DFT code", "known_error": "In our tests on over 100 crystals, our DFT code's and VASP's mean charges of an element differed by 0.01 e in the median, and by about 0.3 e at most, in perchlorates, where our DFT code's match a calculation with all the electrons."}, "notes": ["Sites are numbered by element in the order of the structure's list, and are given only where an element's atoms differ by 0.05 e or more.", "A Bader charge is not an oxidation state: in a salt it's usually smaller, and in an alloy it also counts how the atoms share the space.", "Our own script averages the atoms' charges, and gives any maximum of the density on a bond between two like atoms of a non-metal or metalloid to those atoms.", "Electrons between the atoms, as in an electride, count as an atom's unless the density has a maximum there.", "The values leave out spin–orbit coupling."], "values": {"mean_charges_e": {"La": 0.75, "Cu": -1.45, "Bi": -1.75}, "charges_of_unlike_sites_e": {"La1": 0.56, "La2": 0.8, "La3": 0.89, "Cu1": -1.6, "Cu2": -1.39, "Cu3": -1.44}, "mean_basin_volumes_Å3": {"La": 30.5, "Cu": 25.9, "Bi": 47.6}}, "structure": {"cell": {"a": 9.36, "b": 10.269, "c": 11.299}, "sites": [["La", "8l", 0, 0.1913, 0.2097], ["La", "8m", 0.3055, 0, 0.3202], ["La", "8n", 0.2895, 0.18, 0], ["Cu", "2a", 0, 0, 0], ["Cu", "4g", 0, 0.3657, 0], ["Cu", "4j", 0.5, 0, 0.1145], ["Bi", "2c", 0.5, 0.5, 0]], "relaxed_in": "r²SCAN", "starting_structure": "a calculated one from the Alexandria database"}, "ground_state": {"method": "r²SCAN", "program": "our DFT code", "energy_above_hull_meV_per_atom": 48, "magnetic_order": "none"}, "run_times": {"this_property": ["Our DFT code, r²SCAN single point with Bader charges (18 atoms, 192 k-points): 55 s on 16 vCPUs (Intel Xeon)."]}}